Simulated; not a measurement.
{"formula": "C21H16NOP", "space_group": "P-1", "property": "band gap", "method": {"name": "HSE06, without phonons or spin–orbit coupling, but for the values that name the coupling", "program": "dft", "known_error": ""}, "notes": ["HSE06's band edges were sought on its k-mesh, at points where the ground state's bands lie at or near their edges, and where its own levels pointed to a narrower gap. So a place that symmetry doesn't fix is usually taken from those bands, and is only rough.", "Coordinates of k are in the reciprocal axes of the conventional cell."], "structure": {"cell": {"a": 9.019, "b": 9.707, "c": 10.463, "alpha": 116.76, "beta": 94.25, "gamma": 95.57}, "sites": [["C", "2i", 0.0286, 0.4472, 0.2767], ["C", "2i", 0.0417, 0.5783, 0.2561], ["C", "2i", 0.0686, 0.3224, 0.7059], ["C", "2i", 0.0942, 0.5899, 0.6642], ["C", "2i", 0.1152, 0.7245, 0.6418], ["C", "2i", 0.1295, 0.8644, 0.2189], ["C", "2i", 0.1655, 0.7831, 0.0788], ["C", "2i", 0.1785, 0.223, 0.9077], ["C", "2i", 0.1896, 0.355, 0.644], ["C", "2i", 0.1851, 0.1224, 0.9701], ["C", "2i", 0.2029, 0.4879, 0.623], ["C", "2i", 0.2353, 0.7539, 0.5826], ["C", "2i", 0.2453, 0.953, 0.3319], ["C", "2i", 0.2692, 0.3685, 0.9757], ["C", "2i", 0.279, 0.1669, 0.0976], ["C", "2i", 0.3144, 0.7888, 0.053], ["C", "2i", 0.3458, 0.6491, 0.539], ["C", "2i", 0.3643, 0.4126, 0.103], ["C", "2i", 0.3693, 0.3119, 0.164], ["C", "2i", 0.3944, 0.9574, 0.3061], ["C", "2i", 0.4293, 0.8749, 0.1665], ["H", "2i", 0.0316, 0.8032, 0.6714], ["H", "2i", 0.0771, 0.7137, -0.0099], ["H", "2i", 0.1135, 0.3706, 0.2464], ["H", "2i", 0.1377, 0.604, 0.2103], ["H", "2i", 0.1163, 0.0084, 0.9191], ["H", "2i", 0.2176, 0.0176, 0.4406], ["H", "2i", 0.251, 0.8551, 0.5641], ["H", "2i", 0.2761, 0.2798, 0.6126], ["H", "2i", 0.2653, 0.4488, 0.9301], ["H", "2i", 0.282, 0.0889, 0.1455], ["H", "2i", 0.3411, 0.7261, -0.0562], ["H", "2i", 0.403, 0.4469, 0.5368], ["H", "2i", 0.4324, 0.5269, 0.1555], ["H", "2i", 0.4418, 0.3462, 0.2637], ["H", "2i", 0.4822, 0.0288, 0.3949], ["H", "2i", 0.4549, 0.1205, 0.8545], ["P", "2i", 0.0605, 0.1487, 0.7335], ["O", "2i", 0.459, 0.6703, 0.4847], ["N", "2i", 0.3215, 0.5206, 0.5616]], "relaxed_in": "r²SCAN+rVV10", "starting_structure": "a measured one from the Crystallography Open Database"}, "values": {"band_gap_eV": 3.37, "gap_type": "indirect, but nearly direct", "valence_top_at": "zone-boundary point k = (0.5, 0, 0)", "conduction_bottom_at": "near k = (0.05, 0.14, 0.21)", "least_direct_gap_eV": 3.4, "least_direct_gap_at": "Γ", "band_gap_with_spin_orbit_eV": 3.37}, "ground_state": {"method": "r²SCAN+rVV10", "program": "dft", "energy_above_hull_meV_per_atom": 197, "band_gap_eV": 2.64, "magnetic_order": "none"}, "notes_on_the_results": {"notes": ["Spin–orbit coupling doesn't change the gap in r²SCAN on this structure, and so is taken not to change HSE06's.", "The remaining notes are on the crystal's structure and ground state.", "Its volume ends 5% smaller than in the measured structure from which it began. The calculation leaves out thermal and zero-point expansion."]}, "run_times": {"this_property": ["HSE06 single point with band energies (80 atoms, 12 k-points, bands at 8 k-points): 67 s on 32 vCPUs (Intel Xeon).", "r²SCAN single point, 2 runs (80 atoms): 12 s (18 k-points) and 68 s (60 k-points) on 16 vCPUs.", "r²SCAN single point with band energies, 3 runs (80 atoms, 18 k-points): from 31 s (bands at 69 k-points) to 55 s (bands at 46 k-points) on 16 vCPUs, summing to 2.0 min.", "r²SCAN+SOC single point with band energies (80 atoms, 18 k-points, with a search for the band edges over many further k-points): 30 s on 16 vCPUs (AMD EPYC).", "Together these used 98 vCPU-minutes.", "Of these, the runs added for a study of the band edges with spin–orbit coupling (methods run: r²SCAN, r²SCAN+SOC) used 62 vCPU-minutes.", "A calculation may also rest on runs that weren't added for it."]}}